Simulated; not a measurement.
{"formula": "LiV4OF11", "space_group": "P1", "property": "band gap", "method": {"name": "HSE06, without phonons or spin–orbit coupling", "program": "dft", "known_error": "In our tests on seven magnetic oxides of Ti or V, HSE06's gap was 0.9 to 2.2 eV wider than the measured one."}, "notes": ["Whether the gap is direct is left open, since the calculated cell is nearly 2 copies of a smaller one, whose bands it folds together.", "HSE06 can hold up moments and open a false gap in a compound that is really a metal, as many with one d electron or a mixed valence are.", "The remaining notes are on the crystal's structure and ground state.", "r²SCAN+U can choose the wrong magnetic order, or give one to a crystal that really has none."], "caution": "The crystal's structure or ground state is in some doubt; see the notes after the results.", "values": {"band_gap_eV": 1.98, "gap_type": null, "least_direct_gap_eV": null, "sizes_of_the_largest_moments_within_atomic_spheres_μB": {"V": 1.54}}, "structure": {"cell": {"a": 5.054, "b": 5.394, "c": 7.434, "alpha": 94.99, "beta": 90.79, "gamma": 90.53}, "sites": [["Li", "1a", 0.0027, 0.0013, -0.004], ["V", "1a", 0.0028, 0.4181, 0.3134], ["V", "1a", 0.001, 0.4383, 0.8095], ["V", "1a", 0.4777, 0.8985, 0.8052], ["V", "1a", 0.5048, 0.9133, 0.3084], ["O", "1a", 0.1888, 0.7219, 0.8609], ["F", "1a", 0.1207, 0.401, 0.5532], ["F", "1a", 0.1858, 0.0911, 0.2331], ["F", "1a", 0.2796, 0.2101, 0.8813], ["F", "1a", 0.3126, 0.5997, 0.2493], ["F", "1a", 0.3841, 0.9215, 0.5509], ["F", "1a", 0.6377, 0.91, 0.0591], ["F", "1a", 0.6796, 0.5912, 0.7371], ["F", "1a", 0.6883, 0.2321, 0.3625], ["F", "1a", 0.8054, 0.1033, 0.7734], ["F", "1a", 0.8165, 0.7372, 0.3719], ["F", "1a", 0.8807, 0.4112, 0.0665]], "relaxed_in": "r²SCAN+U (U = 1 eV on V)", "starting_structure": "a calculated one from the Alexandria database"}, "ground_state": {"method": "r²SCAN+U", "program": "dft", "energy_above_hull_meV_per_atom": 36, "band_gap_eV": 0.48, "magnetic_order": "ferromagnetic", "kind_of_order_is_decided_in_this_method": false}, "notes_on_the_results": {"notes": ["The remaining notes are on the crystal's structure and ground state.", "The magnetic order is undecided, since the lowest states are too close to rank with confidence.", "The gap depends on the order: in r²SCAN+U and on the same k-points, another state, with opposed spins and no net moment, has a gap that is 0.07 eV wider."]}, "run_times": {"this_property": ["HSE06 single point with band energies (17 atoms, 32 k-points, bands at 3 k-points, spin-polarised): 2.1 min on 16 vCPUs (Intel Xeon)."]}}